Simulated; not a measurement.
{"formula": "Cs2VF6", "space_group": "Cmcm", "property": "a calculation that gave no result", "of": {"calculation": "magnetocrystalline anisotropy", "settings": {"functional": "r2SCAN", "self-consistent": false}}, "method": {"name": "magnetocrystalline anisotropy, for the crystal as relaxed in r²SCAN+U (U = 1 eV on V)", "program": "dft"}, "notes": ["The remaining notes are on the crystal's structure and ground state.", "In our tests on five chlorides and bromides, the gap in r²SCAN with a U was up to 1.5 eV too narrow. We have tested no fluoride, whose gap may be several eV too narrow.", "r²SCAN+U can choose the wrong magnetic order, or give one to a crystal that really has none.", "A U can give moments to a compound with one d electron that really has none, as it does the metal SrVO₃, and VO₂, whose ions really pair."], "caution": "The crystal's structure or ground state is in some doubt; see the notes after the results.", "structure": {"cell": {"a": 6.189, "b": 14.61, "c": 7.274}, "sites": [["Cs", "4c", 0, 0.0462, 0.25], ["Cs", "4c", 0, 0.7283, 0.25], ["V", "4c", 0, 0.3854, 0.25], ["F", "4c", 0, 0.2596, 0.25], ["F", "4c", 0, 0.5074, 0.25], ["F", "16h", 0.2182, 0.3823, 0.0708]], "relaxed_in": "r²SCAN+U (U = 1 eV on V)", "starting_structure": "a calculated one from the Materials Project"}, "ground_state": {"method": "r²SCAN+U", "program": "dft", "energy_above_hull_meV_per_atom": 0, "magnetic_order": "ferromagnetic", "kind_of_order_is_decided_in_this_method": false}, "notes_on_the_results": {"notes": ["The anisotropy is not settled, since the spins' response to spin–orbit coupling could not be solved in second variation. Self-consistent runs, which don't need that response, weren't made.", "The remaining notes are on the crystal's structure and ground state.", "The magnetic order is undecided, since the lowest states are too close to rank with confidence."]}, "run_times": {"this_calculation": ["r²SCAN single point with force-theorem magnetic anisotropy, stopped by an error (18 atoms, 36 k-points, spin-polarised): 35 s on 16 vCPUs (AMD EPYC).", "r²SCAN single point, 2 runs (18 atoms, spin-polarised): 18 s (36 k-points) and 25 s (48 k-points) on 4 vCPUs (AMD EPYC).", "pymatgen, Ewald sums of magnetic dipoles: 1 s on 4 vCPUs (AMD EPYC).", "Together these used 12 vCPU-minutes."]}}